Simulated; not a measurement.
{"material": "Al₀.₈₇₅Ga₀.₁₂₅As₀.₅₆₂₅P₀.₄₃₇₅/Ge on GaAs(110)", "family": "junctions between semiconductors of different families", "design": {"substrate": "GaAs", "face": "110", "first": "Al0.875Ga0.125As0.5625P0.4375", "second": "Ge"}, "junction": "Al₀.₈₇₅Ga₀.₁₂₅As₀.₅₆₂₅P₀.₄₃₇₅/Ge on GaAs(110)", "substrate": "GaAs", "face": "110", "method": "VASP. Each layer is strained to the substrate's lattice and relaxed in r²SCAN+rVV10. Its band edges are HSE06's, plus the shift that spin–orbit coupling gives the valence edge in r²SCAN. A superlattice of the two, relaxed in r²SCAN, lines them up. An alloy's conduction edge is the centre of its lowest unfolded valley. Its valence edge comes from the centre of its cell's three top levels, split again by the standard three-band formula, with its parents' calculated splitting under this strain and the cell's own strength of spin–orbit coupling.", "check_against_measurements": {"summary": "Against 14 measured junctions between families, the barrier for holes missed by 0.38 eV on average and by up to 0.75. Ten have germanium or its tin alloy as one side, six of them from one laboratory, and all ten steps came out too large in size. Only two join a III–V to a II–VI, and both came out about 0.2 eV too small. The other two, with silicon and copper chloride, came out 0.6 eV too small, and silicon-rich layers were left out of these rules after that was seen. Ten were measured on (001), where the offset depends on the interface's make-up, and all were calculated on (110). Barriers for electrons missed by 0.34 on average, their changes were no better than predicting none, and the gaps weren't scored.", "properties": {"barrier for holes": {"bar": "missed, with values 0.38 eV off on average against a bar of 0.34, though its error in a change is 0.17 where predicting no change has 0.49", "least_change_taken_as_resolved": "0.65 eV"}}, "failed": {"barrier for electrons": "an error in a change of 0.34 eV, against a bar of 0.17 and 0.33 for predicting no change"}}, "limits": "The atoms are at rest and the interfaces abrupt. Each layer is taken as coherent and uniform, whether or not it could be grown so. This method's gaps are mostly too small, by up to about 0.3 eV in cubic III–V compounds, 0.5 in cubic II–VI ones and 0.9 in ZnO, so it can close a narrow gap that is really open. Real interfaces between families mix and dope each other, which is left out. Against the centre of the top levels in cells of 256 atoms, in r²SCAN without spin–orbit coupling, an alloy's valence edge was mostly within 0.04 eV, but up to 0.12 too low in alloys of very unlike anions, whose highest, partly localised level lay up to 0.18 above it. The small cell also mixes the valleys, so the conduction edge can lie 0.3 eV above the cell's lowest level, and is then uncertain by about 0.1.", "definition": "A barrier is the step in energy that a carrier meets in passing from the first layer into the second, as the mean of the superlattice's two interfaces. For electrons it is the second layer's conduction edge less the first's, and for holes the first layer's valence edge less the second's.", "barriers_eV": {"HSE06": {"electrons": 0.045, "holes": -1.259}, "HSE06 with spin–orbit coupling": {"electrons": 0.045, "holes": -1.317}}, "alignment_as_calculated": "of type II, with electrons in the first layer and holes in the second, whose edges lie 0.67 eV apart, though its smaller barrier is near enough to zero for the method's error to change the type", "first_layer": {"material": "Al0.875Ga0.125As0.5625P0.4375", "cell": "one special quasirandom structure of 32 atoms", "unstrained_a_by_Vegards_law_A": 5.575, "mean_strain_in_plane_percent": 1.36, "strain_along_growth_axis_percent": -0.79, "mean_tensile_stress_in_plane_GPa": 2.4, "mean_bond_lengths_A": {"Al–As": 2.459, "Al–P": 2.393, "Ga–As": 2.459, "Ga–P": 2.4}, "band_gap_eV": {"HSE06": 2.02, "HSE06 with spin–orbit coupling": 1.983}, "HSE06_valleys_above_conduction_edge_eV": {"X": [0.0, 0.0, 0.02], "Δ": [0.13, 0.13, 0.15], "L": [0.69, 0.69, 0.89, 0.89], "Γ": [0.88]}, "splitting_of_top_two_valence_bands_from_its_parents_under_this_strain_eV": 0.124, "small_cells_own_highest_level_above_the_valence_edge_eV": 0.009, "structure_before_relaxing": {"cell_A": [[7.992, 0.0, 0.0], [0.0, 11.302, 0.0], [0.0, 0.0, 7.82]], "symbols": ["Al", "As", "Al", "As", "Ga", "As", "Al", "As", "Al", "As", "Al", "As", "Al", "P", "Al", "P", "Al", "As", "Ga", "As", "Al", "P", "Al", "P", "Al", "As", "Al", "P", "Al", "P", "Al", "P"], "positions_A": [[0.0, 0.0, 0.978], [0.0, 1.413, 2.933], [1.998, 2.826, 2.933], [1.998, 4.238, 0.978], [0.0, 0.0, 4.888], [0.0, 1.413, 6.843], [1.998, 2.826, 6.843], [1.998, 4.238, 4.888], [0.0, 5.651, 0.978], [0.0, 7.064, 2.933], [1.998, 8.476, 2.933], [1.998, 9.889, 0.978], [0.0, 5.651, 4.888], [0.0, 7.064, 6.843], [1.998, 8.476, 6.843], [1.998, 9.889, 4.888], [3.996, 0.0, 0.978], [3.996, 1.413, 2.933], [5.994, 2.826, 2.933], [5.994, 4.238, 0.978], [3.996, 0.0, 4.888], [3.996, 1.413, 6.843], [5.994, 2.826, 6.843], [5.994, 4.238, 4.888], [3.996, 5.651, 0.978], [3.996, 7.064, 2.933], [5.994, 8.476, 2.933], [5.994, 9.889, 0.978], [3.996, 5.651, 4.888], [3.996, 7.064, 6.843], [5.994, 8.476, 6.843], [5.994, 9.889, 4.888]]}, "structure_after_relaxing": {"cell_A": [[7.992, 0.0, 0.0], [0.0, 11.302, 0.0], [0.0, 0.0, 7.822]], "symbols": ["Al", "As", "Al", "As", "Ga", "As", "Al", "As", "Al", "As", "Al", "As", "Al", "P", "Al", "P", "Al", "As", "Ga", "As", "Al", "P", "Al", "P", "Al", "As", "Al", "P", "Al", "P", "Al", "P"], "positions_A": [[-0.052, -0.052, 0.967], [-0.011, 1.397, 2.942], [2.002, 2.82, 2.937], [2.004, 4.258, 0.955], [-0.003, -0.084, 4.898], [-0.014, 1.402, 6.835], [2.043, 2.761, 6.84], [2.004, 4.262, 4.911], [-0.002, 5.691, 0.929], [-0.015, 7.094, 2.948], [2.002, 8.505, 2.983], [2.006, 9.887, 0.957], [-0.05, 5.645, 4.938], [-0.015, 7.096, 6.829], [1.996, 8.426, 6.797], [2.006, 9.885, 4.912], [4.046, -0.009, 0.929], [4.008, 1.395, 2.947], [5.992, 2.859, 2.984], [5.988, 4.257, 0.955], [4.0, -0.054, 4.935], [4.012, 1.394, 6.828], [5.95, 2.803, 6.795], [5.986, 4.257, 4.915], [3.998, 5.701, 0.935], [4.01, 7.096, 2.949], [5.988, 8.549, 2.936], [5.984, 9.882, 0.954], [4.045, 5.655, 4.932], [4.011, 7.098, 6.828], [5.995, 8.469, 6.838], [5.987, 9.884, 4.91]]}}, "second_layer": {"material": "Ge", "cell": "four atoms", "unstrained_a_by_Vegards_law_A": 5.65, "mean_strain_in_plane_percent": 0.02, "strain_along_growth_axis_percent": 0.04, "mean_tensile_stress_in_plane_GPa": -0.0, "mean_bond_lengths_A": {"Ge–Ge": 2.447}, "band_gap_eV": {"HSE06": 0.806, "HSE06 with spin–orbit coupling": 0.711}, "HSE06_valleys_above_conduction_edge_eV": {"L": [0.0, 0.0, -0.0, -0.0], "Γ": [0.08], "Δ": [0.24, 0.24, 0.24], "X": [0.44, 0.44, 0.44]}, "r2SCAN_splitting_of_top_two_valence_bands_eV": 0.002, "structure_before_relaxing": {"cell_A": [[3.996, 0.0, 0.0], [0.0, 5.651, 0.0], [0.0, 0.0, 3.995]], "symbols": ["Ge", "Ge", "Ge", "Ge"], "positions_A": [[0.0, 0.0, 0.999], [0.0, 1.413, 2.996], [1.998, 2.826, 2.996], [1.998, 4.238, 0.999]]}, "structure_after_relaxing": {"cell_A": [[3.996, 0.0, 0.0], [0.0, 5.651, 0.0], [0.0, 0.0, 3.997]], "symbols": ["Ge", "Ge", "Ge", "Ge"], "positions_A": [[0.0, 0.0, 0.999], [-0.0, 1.413, 2.998], [1.998, 2.826, 2.998], [1.998, 4.238, 0.999]]}}, "superlattice_before_relaxing": {"cell_A": [[7.992, 0.0, 0.0], [0.0, 11.302, 0.0], [0.0, 0.0, 31.631]], "symbols": ["Al", "As", "Al", "As", "Ga", "As", "Al", "As", "Al", "As", "Al", "As", "Al", "P", "Al", "P", "Al", "As", "Ga", "As", "Al", "P", "Al", "P", "Al", "As", "Al", "P", "Al", "P", "Al", "P", "Al", "As", "Al", "As", "Ga", "As", "Al", "As", "Al", "As", "Al", "As", "Al", "P", "Al", "P", "Al", "As", "Ga", "As", "Al", "P", "Al", "P", "Al", "As", "Al", "P", "Al", "P", "Al", "P", "Ge", "Ge", "Ge", "Ge", "Ge", "Ge", "Ge", "Ge", "Ge", "Ge", "Ge", "Ge", "Ge", "Ge", "Ge", "Ge", "Ge", "Ge", "Ge", "Ge", "Ge", "Ge", "Ge", "Ge", "Ge", "Ge", "Ge", "Ge", "Ge", "Ge", "Ge", "Ge", "Ge", "Ge", "Ge", "Ge", "Ge", "Ge", "Ge", "Ge", "Ge", "Ge", "Ge", "Ge", "Ge", "Ge", "Ge", "Ge", "Ge", "Ge", "Ge", "Ge", "Ge", "Ge", "Ge", "Ge", "Ge", "Ge", "Ge", "Ge", "Ge", "Ge", "Ge", "Ge"], "positions_A": [[7.939, 11.25, 0.967], [7.981, 1.397, 2.942], [2.002, 2.82, 2.937], [2.004, 4.258, 0.955], [7.989, 11.218, 4.898], [7.978, 1.402, 6.835], [2.043, 2.761, 6.84], [2.004, 4.262, 4.911], [7.99, 5.691, 0.929], [7.976, 7.094, 2.948], [2.002, 8.505, 2.983], [2.006, 9.887, 0.957], [7.942, 5.645, 4.938], [7.976, 7.096, 6.829], [1.996, 8.426, 6.797], [2.006, 9.885, 4.912], [4.046, 11.293, 0.929], [4.008, 1.395, 2.947], [5.992, 2.859, 2.984], [5.988, 4.257, 0.955], [4.0, 11.248, 4.935], [4.012, 1.394, 6.828], [5.95, 2.803, 6.795], [5.986, 4.257, 4.915], [3.998, 5.701, 0.935], [4.01, 7.096, 2.949], [5.988, 8.549, 2.936], [5.984, 9.882, 0.954], [4.045, 5.655, 4.932], [4.011, 7.098, 6.828], [5.995, 8.469, 6.838], [5.987, 9.884, 4.91], [7.939, 11.25, 8.788], [7.981, 1.397, 10.763], [2.002, 2.82, 10.759], [2.004, 4.258, 8.777], [7.989, 11.218, 12.72], [7.978, 1.402, 14.656], [2.043, 2.761, 14.661], [2.004, 4.262, 12.733], [7.99, 5.691, 8.75], [7.976, 7.094, 10.77], [2.002, 8.505, 10.805], [2.006, 9.887, 8.779], [7.942, 5.645, 12.76], [7.976, 7.096, 14.65], [1.996, 8.426, 14.619], [2.006, 9.885, 12.734], [4.046, 11.293, 8.751], [4.008, 1.395, 10.769], [5.992, 2.859, 10.806], [5.988, 4.257, 8.776], [4.0, 11.248, 12.757], [4.012, 1.394, 14.649], [5.95, 2.803, 14.617], [5.986, 4.257, 12.736], [3.998, 5.701, 8.757], [4.01, 7.096, 10.771], [5.988, 8.549, 10.757], [5.984, 9.882, 8.775], [4.045, 5.655, 12.753], [4.011, 7.098, 14.649], [5.995, 8.469, 14.66], [5.987, 9.884, 12.731], [0.0, 0.0, 16.643], [0.0, 1.413, 18.641], [1.998, 2.826, 18.641], [1.998, 4.238, 16.643], [0.0, 0.0, 20.639], [0.0, 1.413, 22.638], [1.998, 2.826, 22.638], [1.998, 4.238, 20.639], [0.0, 0.0, 24.636], [0.0, 1.413, 26.635], [1.998, 2.826, 26.635], [1.998, 4.238, 24.636], [0.0, 0.0, 28.633], [0.0, 1.413, 30.631], [1.998, 2.826, 30.631], [1.998, 4.238, 28.633], [0.0, 5.651, 16.643], [0.0, 7.064, 18.641], [1.998, 8.477, 18.641], [1.998, 9.889, 16.643], [0.0, 5.651, 20.639], [0.0, 7.064, 22.638], [1.998, 8.477, 22.638], [1.998, 9.889, 20.639], [0.0, 5.651, 24.636], [0.0, 7.064, 26.635], [1.998, 8.477, 26.635], [1.998, 9.889, 24.636], [0.0, 5.651, 28.633], [0.0, 7.064, 30.631], [1.998, 8.477, 30.631], [1.998, 9.889, 28.633], [3.996, 0.0, 16.643], [3.996, 1.413, 18.641], [5.994, 2.826, 18.641], [5.994, 4.238, 16.643], [3.996, 0.0, 20.639], [3.996, 1.413, 22.638], [5.994, 2.826, 22.638], [5.994, 4.238, 20.639], [3.996, 0.0, 24.636], [3.996, 1.413, 26.635], [5.994, 2.826, 26.635], [5.994, 4.238, 24.636], [3.996, 0.0, 28.633], [3.996, 1.413, 30.631], [5.994, 2.826, 30.631], [5.994, 4.238, 28.633], [3.996, 5.651, 16.643], [3.996, 7.064, 18.641], [5.994, 8.477, 18.641], [5.994, 9.889, 16.643], [3.996, 5.651, 20.639], [3.996, 7.064, 22.638], [5.994, 8.477, 22.638], [5.994, 9.889, 20.639], [3.996, 5.651, 24.636], [3.996, 7.064, 26.635], [5.994, 8.477, 26.635], [5.994, 9.889, 24.636], [3.996, 5.651, 28.633], [3.996, 7.064, 30.631], [5.994, 8.477, 30.631], [5.994, 9.889, 28.633]]}, "superlattice_after_relaxing": {"cell_A": [[7.992, 0.0, 0.0], [0.0, 11.302, 0.0], [0.0, 0.0, 31.631]], "symbols": ["Al", "As", "Al", "As", "Ga", "As", "Al", "As", "Al", "As", "Al", "As", "Al", "P", "Al", "P", "Al", "As", "Ga", "As", "Al", "P", "Al", "P", "Al", "As", "Al", "P", "Al", "P", "Al", "P", "Al", "As", "Al", "As", "Ga", "As", "Al", "As", "Al", "As", "Al", "As", "Al", "P", "Al", "P", "Al", "As", "Ga", "As", "Al", "P", "Al", "P", "Al", "As", "Al", "P", "Al", "P", "Al", "P", "Ge", "Ge", "Ge", "Ge", "Ge", "Ge", "Ge", "Ge", "Ge", "Ge", "Ge", "Ge", "Ge", "Ge", "Ge", "Ge", "Ge", "Ge", "Ge", "Ge", "Ge", "Ge", "Ge", "Ge", "Ge", "Ge", "Ge", "Ge", "Ge", "Ge", "Ge", "Ge", "Ge", "Ge", "Ge", "Ge", "Ge", "Ge", "Ge", "Ge", "Ge", "Ge", "Ge", "Ge", "Ge", "Ge", "Ge", "Ge", "Ge", "Ge", "Ge", "Ge", "Ge", "Ge", "Ge", "Ge", "Ge", "Ge", "Ge", "Ge", "Ge", "Ge", "Ge", "Ge"], "positions_A": [[7.935, 11.225, 0.958], [7.979, 1.304, 2.979], [2.001, 2.709, 2.959], [1.996, 4.183, 1.0], [7.989, 11.13, 4.93], [7.979, 1.324, 6.858], [2.045, 2.681, 6.848], [2.005, 4.18, 4.916], [7.993, 5.62, 0.991], [7.975, 7.012, 3.007], [1.999, 8.411, 3.006], [1.997, 9.851, 1.009], [7.942, 5.56, 4.979], [7.978, 7.014, 6.86], [1.997, 8.343, 6.813], [2.007, 9.8, 4.93], [4.05, 11.23, 0.972], [4.009, 1.303, 3.003], [5.993, 2.756, 3.016], [5.995, 4.19, 1.013], [4.001, 11.159, 4.977], [4.012, 1.314, 6.858], [5.95, 2.721, 6.811], [5.986, 4.176, 4.934], [3.994, 5.617, 0.986], [4.012, 7.014, 2.994], [5.992, 8.461, 2.955], [5.993, 9.833, 0.993], [4.045, 5.573, 4.967], [4.01, 7.016, 6.857], [5.995, 8.385, 6.85], [5.986, 9.8, 4.926], [7.941, 11.17, 8.808], [7.982, 1.315, 10.785], [2.003, 2.734, 10.758], [2.004, 4.178, 8.782], [7.99, 11.123, 12.739], [7.986, 1.35, 14.653], [2.052, 2.713, 14.671], [2.004, 4.177, 12.718], [7.991, 5.609, 8.775], [7.976, 7.014, 10.79], [2.002, 8.422, 10.804], [2.006, 9.807, 8.786], [7.944, 5.547, 12.768], [7.984, 7.012, 14.644], [1.996, 8.364, 14.625], [2.007, 9.799, 12.724], [4.045, 11.211, 8.774], [4.008, 1.313, 10.79], [5.992, 2.774, 10.802], [5.989, 4.179, 8.782], [4.0, 11.152, 12.771], [4.004, 1.327, 14.646], [5.942, 2.749, 14.627], [5.986, 4.168, 12.723], [3.998, 5.619, 8.78], [4.011, 7.017, 10.792], [5.989, 8.467, 10.746], [5.984, 9.804, 8.775], [4.043, 5.557, 12.763], [4.004, 7.016, 14.647], [5.996, 8.379, 14.625], [5.986, 9.798, 12.706], [-0.002, -0.003, 16.695], [0.001, 1.515, 18.62], [1.998, 2.94, 18.632], [2.007, 4.269, 16.581], [-0.0, 0.097, 20.619], [-0.001, 1.504, 22.618], [1.998, 2.917, 22.634], [1.997, 4.327, 20.638], [-0.001, 0.093, 24.615], [0.0, 1.508, 26.607], [1.997, 2.925, 26.631], [1.998, 4.333, 24.629], [-0.001, 0.107, 28.603], [-0.01, 1.433, 30.646], [1.997, 2.837, 30.571], [1.997, 4.343, 28.633], [-0.0, 5.69, 16.627], [0.001, 7.164, 18.6], [2.001, 8.582, 18.631], [2.003, 9.893, 16.572], [0.0, 5.743, 20.603], [-0.001, 7.157, 22.606], [1.998, 8.57, 22.627], [1.997, 9.983, 20.631], [-0.001, 5.746, 24.608], [0.001, 7.155, 26.609], [1.998, 8.57, 26.63], [1.998, 9.981, 24.628], [-0.003, 5.762, 28.615], [-0.005, 7.103, 30.659], [1.998, 8.505, 30.575], [1.997, 9.994, 28.626], [3.998, 0.029, 16.643], [3.995, 1.518, 18.6], [5.994, 2.936, 18.619], [5.985, 4.272, 16.568], [3.996, 0.095, 20.602], [3.996, 1.503, 22.608], [5.994, 2.918, 22.628], [5.994, 4.327, 20.628], [3.996, 0.094, 24.61], [3.995, 1.508, 26.606], [5.993, 2.922, 26.628], [5.993, 4.332, 24.626], [3.996, 0.107, 28.605], [4.004, 1.433, 30.651], [5.994, 2.854, 30.57], [5.993, 4.347, 28.626], [3.997, 5.707, 16.642], [3.995, 7.166, 18.615], [5.991, 8.578, 18.632], [5.989, 9.895, 16.579], [3.996, 5.739, 20.609], [3.996, 7.156, 22.609], [5.993, 8.571, 22.632], [5.995, 9.982, 20.633], [3.996, 5.746, 24.61], [3.994, 7.155, 26.61], [5.993, 8.567, 26.643], [5.993, 9.98, 24.638], [3.998, 5.762, 28.615], [4.0, 7.102, 30.656], [5.993, 8.531, 30.617], [5.994, 9.996, 28.641]]}, "run_times": ["r²SCAN+rVV10 relaxation of a strained layer in VASP, 2 runs (4 to 32 atoms): 121 to 690 s each on 16 vCPUs (AMD EPYC).", "r²SCAN and HSE06 levels of a strained layer in VASP, 2 runs (4 to 32 atoms): 413 to 556 s each on 16 vCPUs (AMD EPYC).", "r²SCAN levels of a strained layer, without and with spin–orbit coupling, in VASP, 2 runs (4 to 32 atoms): 45 to 193 s each on 16 vCPUs (AMD EPYC).", "r²SCAN relaxation of the superlattice in VASP (128 atoms): 1,831 s on 60 vCPUs (Intel Xeon)."]}